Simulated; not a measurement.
{"formula": "Y4Pd12Zn", "space_group": "Im-3m", "property": "relaxed structure and formation energy", "method": {"name": "r²SCAN", "program": "dft", "known_error": "On alloys and other crystals with few anions or none in our tests, it missed measured formation enthalpies by 0.05 eV per atom and volumes by 1.5% on average. Its competing phases and elements may have used any of our builds. Put on one zero, their energies agreed within 0.13 meV per atom in nine of ten, but about one magnetic run in fifty ended in another state."}, "notes": ["A learned potential took the relaxation's first steps, and DFT finished it. No distortion of lower symmetry was looked for, except any that an order of spins or orbitals brings, so the crystal may be unstable against one.", "The hull is built from a list of measured and predicted phases of these elements, in the same method. Most of those were relaxed by a learned potential and then loosely by DFT, which in a few left the potential's cell as it was.", "In our tests the cohesive energies of 22 transition metals missed by 0.4 eV per atom on average, and a compound carries its elements' errors in proportion.", "The states at the Fermi level are averaged over about 0.1 eV.", "A label such as Pd1 counts that element's sites, in the structure's order.", "The formation energy is relative to hcp Y (ferromagnetic in r²SCAN, unlike the real metal; the moments lower that metal by about 40 meV per Y atom), fcc Pd (ferromagnetic in r²SCAN, unlike the real metal; the moments lower that metal by about 10 meV per Pd atom) and hcp Zn.", "Our list of phases has no other structure of this formula, so none was compared."], "structure": {"cell": {"a": 8.386}, "sites": [["Y", "8c", 0.25, 0.25, 0.25], ["Pd", "12d", 0.25, 0, 0.5], ["Pd", "12e", 0.2876, 0, 0], ["Zn", "2a", 0, 0, 0]], "relaxed_in": "r²SCAN", "before_relaxation": {"source": "a calculated one from the Alexandria database", "space_group": "Im-3m", "cell": {"a": 8.462}, "sites": [["Y", "8c", 0.25, 0.25, 0.25], ["Pd", "12d", 0.25, 0, 0.5], ["Pd", "12e", 0.288, 0, 0], ["Zn", "2a", 0, 0, 0]]}}, "values": {"formation_energy_eV_per_atom": -0.871, "energy_above_hull_meV_per_atom": 0, "cohesive_energy_eV_per_atom": 4.82, "band_gap_eV": 0.0, "states_at_fermi_level_per_eV_per_atom": 0.14, "unenhanced_sommerfeld_coefficient_mJ_per_K2_per_mol_of_atoms": 0.33, "density_g_per_cm3": 9.56, "volume_Å3_per_atom": 17.35, "magnetic_order": "none", "dimensions_of_bonding": 3, "is_polar": false, "nearest_neighbours_Å": {"Pd–Zn": 2.41, "Pd–Pd": 2.75, "Y–Pd": 2.96}, "neighbours": {"Y": "12 Pd (6 at 2.96 and 6 at 2.98 Å) [cuboctahedron]", "Pd1": "8 Pd (4 at 2.75 and 4 at 2.96 Å) and 4 Y at 2.96 Å [cuboctahedron]", "Pd2": "1 Zn at 2.41 Å, 4 Pd at 2.75 Å and 4 Y at 2.98 Å", "Zn": "6 Pd at 2.41 Å [octahedron]"}, "shortest_distances_of_other_pairs_Å": {"Y–Zn": 3.63}, "lowest_mixture_of_other_formulas": [{"formula": "YPd3", "space_group": "Pm-3m", "share_of_atoms": 0.784, "formation_energy_eV_per_atom": -0.883, "structure_is_from": "the Materials Project"}, {"formula": "Y6Pd13Zn4", "space_group": "Im-3m", "share_of_atoms": 0.15, "formation_energy_eV_per_atom": -0.859, "structure_is_by_analogy": true}, {"formula": "PdZn", "space_group": "P4/mmm", "share_of_atoms": 0.065, "formation_energy_eV_per_atom": -0.596, "structure_is_from": "the Materials Project"}], "energy_above_that_mixture_meV_per_atom": -10}, "notes_on_the_results": {"notes": ["The relaxed crystal is itself among the listed phases, one from Alexandria.", "No lower state came from starting with parallel spins."]}, "run_times": {"relaxation_and_ground_state": ["The learned potential PET-MAD, first guess at the structure, which DFT may not use (17 atoms): 10 s on 4 vCPUs (AMD EPYC).", "r²SCAN single point, 5 runs (17 atoms): from 7 s (5×5×5 k-mesh, light settings) to 20 s (7×7×7 k-mesh) on 4 vCPUs (AMD EPYC), summing to 72 s.", "r²SCAN relaxation (17 atoms, 5×5×5 k-mesh, 5 steps): 10 s on 16 vCPUs (AMD EPYC).", "r²SCAN single point with band energies (17 atoms, 6×6×6 k-mesh, bands at 47 k-points): 13 s on 16 vCPUs (AMD EPYC).", "Together these used 12 vCPU-minutes."]}}